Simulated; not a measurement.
{"material": "Pt₂Ga₃ on GaN(0001)", "family": "contacts to nitride semiconductors", "design": {"semiconductor": "GaN", "face": "(0001)", "contact": "Pt2Ga3"}, "name": "Pt₂Ga₃ on GaN(0001)", "semiconductor": "GaN", "semiconductor_face": "(0001)", "contact": "Pt2Ga3", "contact_structure": "relaxed from COD 7221119", "contact_space_group": "P-3m1", "spin": "none, so any magnetic order is left out", "terminating_element": null, "segregated_element": null, "method": "Periodic cells of alternating semiconductor and contact, each with two interfaces and its own orientation of the contact, which takes the strain. The learned potential PET-MAD chose each cell's endings and arrangement. Our DFT code then relaxed all but the semiconductor's middle in r²SCAN (PAW, 480 eV). A barrier joins r²SCAN's Fermi level to the bulk's HSE06 band edges through the electrostatic potential in that middle, with spin–orbit coupling in the valence edge. It is the named face's, and the interface energy is the mean of that face's and the opposite one's. The interface energy is against the bulk semiconductor and the strained contact, whose strain energy is the learned potential's, at the chemical potentials given, which are in the middle of any range that is left free, and against the pure element for any added atoms. That with no reservoir has each cell at the potentials that favour it least, of those that the two crystals allow. A relaxation has settled once its forces are under 0.12 eV/Å and the next step promises under 0.03 eV, or once they are under 0.35 eV/Å and two steps have gained under 0.03 eV.", "check_against_measurements": {"summary": "This method failed its comparison with measurements on such contacts. Against published electron barriers of 13 contacts on GaN and AlN, it was 1.16 eV off (root mean square), though studies of n-type and p-type layers differ by more than that among themselves. Within one study, the difference between two contacts was 1.00 eV off, which is worse than the 0.42 eV of predicting none. AlGaN₂, BN, most compounds and interface energies are unchecked. That comparison came before the search was made to favour stoichiometric faces, and a rerun of most of its cases was still worse than predicting none. The calculated gaps of GaN and AlN are 3.15 and 5.61 eV, against a measured 3.43 (Liu et al., MRS Proceedings) and 6.02 (Physical Review B 82, 075208, 2010). So these values are this method's, and aren't known to be a real contact's.", "properties": {}}, "notes": ["with one cell, the barrier is that of the arrangement found, and another search could give a different one", "on this polar face the barrier is rough, as the potential's slope in the semiconductor's middle is followed in a straight line to the face", "every interface is clean and at 0 K; the search lets the outer 3 to 4 Å of each crystal mix, which for a reactive metal can take up most or all of the contact, as that may be only 11 Å thick", "the search is short and can miss the lowest arrangement, and the barriers have no image lowering or band bending", "the k-mesh is shifted to leave out the zone's centre, so states at a band's very edge aren't sampled; a negative barrier means that the Fermi level lies in the band, and its size is rough", "VASP supplied the band edges' small steps from the k-mesh to the true extrema, and the spin–orbit shift", "in choosing the cells, any more or less N than a stoichiometric face has was priced at whichever end of the semiconductor's range of chemical potentials favours it least", "the search could add or remove outer atoms, so the element that meets the contact needn't be the one that usually ends this face"], "electron_barrier_eV": 0.94, "hole_barrier_eV": 2.21, "hse06_band_gap_eV": 3.15, "interface_energy_J_per_m2": 1.44, "interface_energy_with_no_reservoir_J_per_m2": 1.48, "values_are": "means over the cells", "cells_without_a_result": 0, "barrier_standard_error_eV": 0.27, "barrier_standard_error_is": "from the 0.27 eV by which such a contact's cells usually scatter", "chemical_potentials_against_the_elements_eV": {"Ga": -0.54, "N": -0.77, "Pt": -0.8}, "cells": [{"contact_face": "(0001)", "contact_strains_percent": [-0.7, -0.7], "area_angstrom2": 61.6, "formula": "Ga98N63Pt23", "electron_barrier_eV": 0.94, "hole_barrier_eV": 2.21, "interface_energy_J_per_m2": 1.44, "rough_electron_barrier_at_the_opposite_face_eV": 1.03, "k_mesh": [4, 4, 1], "largest_force_eV_per_angstrom": 0.115, "relaxation_settled": true, "thickest_mixed_layer_angstrom": 0.0, "contact_atoms": 58, "contact_atoms_over_3.6_angstrom_from_the_semiconductors": 44, "structure_from_the_learned_potential": {"lattice_angstrom": [[-1.594, 8.284, 0.0], [-6.377, -5.523, 0.0], [-0.002, -3.68, 39.438]], "species": ["Pt", "Pt", "Pt", "Pt", "Ga", "Ga", "Ga", "Ga", "Ga", "Ga", "Ga", "N", "N", "N", "N", "N", "N", "N", "Ga", "Ga", "Ga", "Ga", "Ga", "Ga", "Ga", "N", "N", "N", "N", "N", "N", "N", "Ga", "Ga", "Ga", "Ga", "Ga", "Ga", "Ga", "N", "N", "N", "N", "N", "N", "N", "Ga", "Ga", "Ga", "Ga", "Ga", "Ga", "Ga", "N", "N", "N", "N", "N", "N", "N", "Ga", "Ga", "Ga", "Ga", "Ga", "Ga", "Ga", "N", "N", "N", "N", "N", "N", "N", "Ga", "Ga", "Ga", "Ga", "Ga", "Ga", "Ga", "N", "N", "N", "N", "N", "N", "N", "Ga", "Ga", "Ga", "Ga", "Ga", "Ga", "Ga", "N", "N", "N", "N", "N", "N", "N", "Ga", "Ga", "Ga", "Ga", "Ga", "Ga", "Ga", "N", "N", "N", "N", "N", "N", "N", "Ga", "Ga", "Ga", "Ga", "Ga", "Ga", "Ga", "N", "N", "N", "N", "N", "N", "N", "Ga", "Ga", "Ga", "Ga", "Ga", "Ga", "Ga", "Pt", "Pt", "Pt", "Ga", "Ga", "Ga", "Ga", "Pt", "Pt", "Pt", "Pt", "Ga", "Ga", "Ga", "Ga", "Ga", "Ga", "Ga", "Ga", "Pt", "Pt", "Pt", "Pt", "Ga", "Ga", "Ga", "Ga", "Pt", "Pt", "Pt", "Pt", "Ga", "Ga", "Ga", "Ga", "Ga", "Ga", "Ga", "Ga", "Pt", "Pt", "Pt", "Pt", "Ga", "Ga", "Ga", "Ga"], "cartesian_positions_angstrom": [[-5.92, 3.397, -14.305], [-1.581, 1.457, -14.307], [-2.064, 6.184, -14.302], [-4.781, -0.922, -14.25], [-6.376, -5.524, -12.883], [-6.668, -0.388, -12.697], [-3.377, 0.447, -12.698], [-4.292, -2.825, -12.698], [-3.294, 5.237, -12.469], [-4.479, 2.819, -12.472], [-1.798, 2.994, -12.472], [-6.373, -5.523, -10.865], [-3.187, 0.032, -10.762], [-6.4, -0.019, -10.762], [-4.749, -2.775, -10.761], [-1.593, 2.75, -10.565], [-4.787, 2.772, -10.564], [-3.171, 5.526, -10.562], [-4.778, -0.92, -10.126], [-6.404, 1.827, -10.114], [-6.344, -3.702, -10.114], [-1.586, -0.885, -10.112], [-1.576, 4.605, -9.965], [-3.189, 1.828, -9.966], [-4.787, 4.614, -9.964], [-4.78, -0.92, -8.158], [-6.358, -3.693, -8.143], [-6.392, 1.834, -8.143], [-1.589, -0.9, -8.142], [-1.58, 4.603, -8.045], [-4.786, 4.612, -8.045], [-3.19, 1.832, -8.047], [-6.374, -5.522, -7.47], [-3.181, 5.544, -7.45], [-1.576, 2.747, -7.45], [-4.8, 2.756, -7.45], [-3.188, -0.016, -7.457], [-6.358, 0.008, -7.457], [-4.794, -2.75, -7.457], [-4.789, -2.756, -5.512], [-6.367, 0.004, -5.512], [-3.188, -0.009, -5.512], [-4.787, 2.76, -5.505], [0.002, 0.0, -5.52], [-1.589, 2.756, -5.505], [-3.184, 5.529, -5.505], [-6.375, -3.684, -4.863], [-1.589, 4.602, -4.87], [-4.781, -0.92, -4.86], [-6.377, 1.842, -4.863], [-1.591, -0.918, -4.863], [-3.189, 1.838, -4.87], [-4.782, 4.606, -4.87], [-6.377, -3.682, -2.917], [-1.594, 4.602, -2.917], [-4.783, -0.92, -2.917], [-6.377, 1.841, -2.917], [-1.594, -0.92, -2.917], [-3.188, 1.841, -2.917], [-4.783, 4.602, -2.917], [-4.783, -2.761, -2.277], [-6.377, 0.0, -2.277], [-3.188, 0.0, -2.277], [-4.783, 2.761, -2.277], [0.0, 0.0, -2.277], [-1.594, 2.761, -2.277], [-3.188, 5.522, -2.277], [-4.783, -2.761, -0.32], [-6.377, 0.0, -0.32], [-3.188, 0.0, -0.32], [-4.783, 2.761, -0.32], [0.0, 0.0, -0.32], [-1.594, 2.761, -0.32], [-3.188, 5.522, -0.32], [-6.377, -3.682, 0.32], [-1.594, 4.602, 0.32], [-4.783, -0.92, 0.32], [-6.377, 1.841, 0.32], [-1.594, -0.92, 0.32], [-3.188, 1.841, 0.32], [-4.783, 4.602, 0.32], [-6.377, -3.682, 2.277], [-1.594, 4.602, 2.277], [-4.783, -0.92, 2.277], [-6.377, 1.841, 2.277], [-1.594, -0.92, 2.277], [-3.188, 1.841, 2.277], [-4.783, 4.602, 2.277], [-4.783, -2.761, 2.917], [-6.377, 0.0, 2.917], [-3.188, 0.0, 2.917], [-4.783, 2.761, 2.917], [0.0, 0.0, 2.917], [-1.594, 2.761, 2.917], [-3.188, 5.522, 2.917], [-4.787, -2.761, 4.875], [-6.382, -0.008, 4.882], [-3.19, -0.001, 4.876], [-4.782, 2.762, 4.875], [-0.001, -0.004, 4.875], [-1.6, 2.768, 4.882], [-3.182, 5.522, 4.882], [-6.385, -3.684, 5.491], [-1.595, 4.602, 5.529], [-4.782, -0.92, 5.503], [-6.373, 1.835, 5.491], [-1.597, -0.92, 5.504], [-3.19, 1.839, 5.503], [-4.782, 4.609, 5.491], [-6.356, 1.828, 7.448], [-6.402, -3.697, 7.448], [-4.786, 4.628, 7.448], [-3.197, 1.836, 7.467], [-1.597, -0.914, 7.468], [-4.779, -0.925, 7.467], [-1.597, 4.601, 7.538], [-4.781, 2.793, 8.059], [-4.815, -2.775, 8.059], [-7.947, 2.742, 8.06], [-6.343, 0.008, 8.101], [-1.608, 2.725, 8.101], [-3.217, 5.55, 8.102], [-3.191, -0.0, 8.11], [-4.882, -2.81, 9.988], [-4.781, 2.864, 9.989], [-7.887, 2.701, 9.989], [-3.194, -0.002, 10.068], [-6.334, -0.025, 10.133], [-1.642, 2.73, 10.134], [-3.197, 5.575, 10.135], [-1.599, 4.601, 10.413], [-4.86, 4.683, 10.752], [-6.273, 1.86, 10.753], [-6.417, -3.787, 10.754], [-1.538, -0.829, 10.758], [-4.74, -1.021, 10.758], [-3.302, 1.847, 10.758], [-4.049, -2.306, 12.899], [-0.77, 0.413, 12.9], [-4.76, 1.888, 12.901], [-3.191, -0.002, 13.234], [-7.152, 1.328, 13.566], [-3.958, 4.193, 13.567], [-6.442, -2.756, 13.571], [-5.592, -0.5, 14.459], [-2.429, 2.333, 14.458], [-3.153, 6.458, 14.46], [-6.384, 3.684, 14.544], [-1.598, 4.605, 15.378], [-3.959, -2.302, 15.507], [-0.814, 0.491, 15.506], [-4.808, 1.823, 15.507], [-2.39, 2.328, 16.963], [-5.606, -0.466, 16.963], [-3.172, 6.428, 16.964], [-6.379, 3.685, 17.014], [-0.804, 0.46, 18.01], [-3.988, -2.298, 18.012], [-1.598, 4.603, 17.97], [-4.784, 1.84, 18.011], [-3.193, 0.0, 18.855], [-6.388, -2.764, 18.888], [-3.991, 4.15, 18.891], [-7.173, 1.379, 18.887], [-2.415, 2.294, 19.773], [-5.568, -0.471, 19.772], [-3.189, 6.465, 19.774], [-6.381, 3.683, 19.812], [-0.819, 0.485, 20.802], [-3.962, -2.297, 20.803], [-1.599, 4.602, 20.733], [-4.801, 1.815, 20.801], [-2.449, 2.322, 22.306], [-5.572, -0.521, 22.306], [-3.138, 6.482, 22.308], [-6.376, 3.683, 22.337], [-0.832, 0.555, 23.3], [-3.885, -2.319, 23.3], [-1.597, 4.599, 23.181], [-4.85, 1.761, 23.299], [-3.188, 0.0, 24.216], [-6.182, -2.658, 24.2], [-3.994, 3.919, 24.202], [-7.365, 1.497, 24.207]]}, "structure_relaxed_in_r2scan": {"lattice_angstrom": [[-1.594, 8.284, 0.0], [-6.377, -5.523, 0.0], [-0.021, -3.73, 39.458]], "species": ["Pt", "Pt", "Pt", "Pt", "Ga", "Ga", "Ga", "Ga", "Ga", "Ga", "Ga", "N", "N", "N", "N", "N", "N", "N", "Ga", "Ga", "Ga", "Ga", "Ga", "Ga", "Ga", "N", "N", "N", "N", "N", "N", "N", "Ga", "Ga", "Ga", "Ga", "Ga", "Ga", "Ga", "N", "N", "N", "N", "N", "N", "N", "Ga", "Ga", "Ga", "Ga", "Ga", "Ga", "Ga", "N", "N", "N", "N", "N", "N", "N", "Ga", "Ga", "Ga", "Ga", "Ga", "Ga", "Ga", "N", "N", "N", "N", "N", "N", "N", "Ga", "Ga", "Ga", "Ga", "Ga", "Ga", "Ga", "N", "N", "N", "N", "N", "N", "N", "Ga", "Ga", "Ga", "Ga", "Ga", "Ga", "Ga", "N", "N", "N", "N", "N", "N", "N", "Ga", "Ga", "Ga", "Ga", "Ga", "Ga", "Ga", "N", "N", "N", "N", "N", "N", "N", "Ga", "Ga", "Ga", "Ga", "Ga", "Ga", "Ga", "N", "N", "N", "N", "N", "N", "N", "Ga", "Ga", "Ga", "Ga", "Ga", "Ga", "Ga", "Pt", "Pt", "Pt", "Ga", "Ga", "Ga", "Ga", "Pt", "Pt", "Pt", "Pt", "Ga", "Ga", "Ga", "Ga", "Ga", "Ga", "Ga", "Ga", "Pt", "Pt", "Pt", "Pt", "Ga", "Ga", "Ga", "Ga", "Pt", "Pt", "Pt", "Pt", "Ga", "Ga", "Ga", "Ga", "Ga", "Ga", "Ga", "Ga", "Pt", "Pt", "Pt", "Pt", "Ga", "Ga", "Ga", "Ga"], "cartesian_positions_angstrom": [[-5.951, 3.412, -14.294], [-1.53, 1.429, -14.286], [-2.079, 6.229, -14.301], [-4.8, -0.91, -14.25], [-6.366, -5.515, -12.857], [-6.708, -0.421, -12.697], [-3.398, 0.49, -12.701], [-4.25, -2.829, -12.703], [-3.267, 5.216, -12.466], [-4.477, 2.848, -12.472], [-1.846, 2.981, -12.473], [-6.374, -5.523, -10.856], [-3.191, 0.034, -10.766], [-6.401, -0.026, -10.765], [-4.746, -2.771, -10.767], [-1.605, 2.745, -10.559], [-4.793, 2.778, -10.555], [-3.164, 5.519, -10.551], [-4.779, -0.921, -10.133], [-6.405, 1.824, -10.117], [-6.347, -3.698, -10.122], [-1.59, -0.888, -10.118], [-1.572, 4.598, -9.956], [-3.199, 1.825, -9.959], [-4.791, 4.619, -9.958], [-4.781, -0.921, -8.153], [-6.359, -3.692, -8.141], [-6.393, 1.83, -8.139], [-1.592, -0.902, -8.139], [-1.58, 4.598, -8.035], [-4.785, 4.613, -8.037], [-3.195, 1.831, -8.037], [-6.375, -5.523, -7.474], [-3.18, 5.544, -7.452], [-1.577, 2.742, -7.452], [-4.804, 2.756, -7.452], [-3.189, -0.019, -7.458], [-6.358, 0.006, -7.457], [-4.796, -2.75, -7.458], [-4.789, -2.756, -5.509], [-6.367, 0.003, -5.508], [-3.189, -0.01, -5.509], [-4.789, 2.76, -5.502], [0.001, -0.0, -5.519], [-1.589, 2.755, -5.502], [-3.184, 5.529, -5.502], [-6.375, -3.685, -4.865], [-1.59, 4.601, -4.872], [-4.782, -0.921, -4.862], [-6.379, 1.842, -4.865], [-1.591, -0.918, -4.865], [-3.19, 1.837, -4.872], [-4.784, 4.606, -4.873], [-6.377, -3.682, -2.917], [-1.594, 4.602, -2.917], [-4.783, -0.92, -2.917], [-6.377, 1.841, -2.917], [-1.594, -0.92, -2.917], [-3.188, 1.841, -2.917], [-4.783, 4.602, -2.917], [-4.783, -2.761, -2.277], [-6.377, 0.0, -2.277], [-3.188, 0.0, -2.277], [-4.783, 2.761, -2.277], [0.0, 0.0, -2.277], [-1.594, 2.761, -2.277], [-3.188, 5.522, -2.277], [-4.783, -2.761, -0.32], [-6.377, 0.0, -0.32], [-3.188, 0.0, -0.32], [-4.783, 2.761, -0.32], [0.0, 0.0, -0.32], [-1.594, 2.761, -0.32], [-3.188, 5.522, -0.32], [-6.377, -3.682, 0.32], [-1.594, 4.602, 0.32], [-4.783, -0.92, 0.32], [-6.377, 1.841, 0.32], [-1.594, -0.92, 0.32], [-3.188, 1.841, 0.32], [-4.783, 4.602, 0.32], [-6.377, -3.682, 2.277], [-1.594, 4.602, 2.277], [-4.783, -0.92, 2.277], [-6.377, 1.841, 2.277], [-1.594, -0.92, 2.277], [-3.188, 1.841, 2.277], [-4.783, 4.602, 2.277], [-4.783, -2.761, 2.917], [-6.377, 0.0, 2.917], [-3.188, 0.0, 2.917], [-4.783, 2.761, 2.917], [0.0, 0.0, 2.917], [-1.594, 2.761, 2.917], [-3.188, 5.522, 2.917], [-4.789, -2.762, 4.869], [-6.383, -0.01, 4.876], [-3.191, -0.001, 4.87], [-4.783, 2.764, 4.868], [-0.001, -0.006, 4.869], [-1.603, 2.768, 4.876], [-3.182, 5.522, 4.877], [-6.388, -3.686, 5.491], [-1.597, 4.602, 5.534], [-4.783, -0.922, 5.506], [-6.373, 1.833, 5.491], [-1.599, -0.92, 5.506], [-3.193, 1.838, 5.506], [-4.783, 4.61, 5.492], [-6.354, 1.824, 7.436], [-6.407, -3.7, 7.435], [-4.789, 4.63, 7.439], [-3.204, 1.835, 7.459], [-1.6, -0.912, 7.46], [-4.779, -0.929, 7.46], [-1.599, 4.601, 7.533], [-4.787, 2.796, 8.069], [-4.822, -2.781, 8.069], [-7.945, 2.738, 8.066], [-6.336, 0.006, 8.11], [-1.614, 2.716, 8.105], [-3.223, 5.555, 8.109], [-3.194, -0.002, 8.123], [-4.897, -2.82, 9.983], [-4.786, 2.875, 9.985], [-7.876, 2.691, 9.978], [-3.193, 0.0, 10.072], [-6.32, -0.035, 10.128], [-1.656, 2.722, 10.115], [-3.2, 5.585, 10.128], [-1.6, 4.597, 10.375], [-4.863, 4.692, 10.762], [-6.269, 1.848, 10.762], [-6.434, -3.794, 10.764], [-1.526, -0.812, 10.778], [-4.723, -1.044, 10.778], [-3.321, 1.85, 10.774], [-4.02, -2.293, 12.917], [-0.785, 0.438, 12.91], [-4.745, 1.892, 12.924], [-3.19, 0.003, 13.304], [-7.128, 1.385, 13.571], [-3.953, 4.215, 13.562], [-6.414, -2.765, 13.542], [-5.603, -0.501, 14.501], [-2.416, 2.402, 14.494], [-3.109, 6.502, 14.509], [-6.356, 3.718, 14.587], [-1.585, 4.645, 15.393], [-3.932, -2.291, 15.515], [-0.787, 0.532, 15.511], [-4.805, 1.835, 15.513], [-2.379, 2.337, 16.985], [-5.606, -0.477, 16.992], [-3.156, 6.433, 16.995], [-6.375, 3.684, 17.051], [-0.793, 0.479, 18.02], [-3.972, -2.278, 18.017], [-1.588, 4.617, 18.001], [-4.784, 1.837, 18.014], [-3.188, -0.0, 18.876], [-6.373, -2.765, 18.876], [-3.999, 4.15, 18.889], [-7.17, 1.372, 18.902], [-2.431, 2.278, 19.785], [-5.558, -0.515, 19.835], [-3.2, 6.451, 19.823], [-6.384, 3.638, 19.871], [-0.837, 0.482, 20.799], [-3.962, -2.326, 20.823], [-1.603, 4.585, 20.735], [-4.785, 1.782, 20.812], [-2.458, 2.313, 22.34], [-5.59, -0.552, 22.365], [-3.141, 6.48, 22.361], [-6.376, 3.663, 22.374], [-0.807, 0.6, 23.285], [-3.869, -2.311, 23.331], [-1.612, 4.586, 23.176], [-4.87, 1.745, 23.306], [-3.17, 0.024, 24.214], [-6.174, -2.666, 24.286], [-4.031, 3.904, 24.213], [-7.383, 1.499, 24.26]]}}], "run_times": ["structure search with the learned potential PET-MAD (184 atoms): 715 s on 16 vCPUs (Intel Xeon).", "r²SCAN relaxation in our DFT code (184 atoms): 238 s on 16 vCPUs (AMD EPYC).", "r²SCAN single point in our DFT code (184 atoms): 1,092 s on 16 vCPUs (AMD EPYC)."]}